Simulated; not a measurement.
{"formula": "Sc6SnAs2S3", "space_group": "C2/m", "property": "Mössbauer parameters", "of": {"nucleus": "119Sn"}, "method": {"name": "r²SCAN", "program": "dft", "known_error": "In our tests its isomer shifts missed 27 measured ones by 0.12 mm/s on average, and its splittings were typically a quarter off, and too large for tin(II)."}, "notes": ["The parameters are for atoms at rest. Velocities are for the γ ray of 23.87 keV. The splitting has the sign of eQVzz, for the excited level's tabulated quadrupole moment Q of −132 mb (Stone, IAEA, INDC(NDS)-0833, 2021).", "The isomer shift is against CaSnO₃ or SnO₂, from the density at the nucleus by a straight line that is fitted to the measured shifts of 27 sites. How well it ranks similar crystals hasn't been tested.", "Spin–orbit coupling is left out, which can move the gradients at and beside Sn. In our tests it moved some heavy elements' by next to nothing, and Bi's in Bi₂Se₃ by over half."], "values": {"sites": {"Sn": {"isomer_shift_mm_per_s": 1.99, "quadrupole_splitting_mm_per_s": -0.72, "Vzz_1e21_V_per_m2": 8.33, "asymmetry": 0.48, "Vzz_axis": "along b"}}}, "structure": {"cell": {"a": 16.765, "b": 3.802, "c": 7.722, "beta": 103.6}, "sites": [["Sc", "4i", 0.1692, 0, 0.5825], ["Sc", "4i", 0.1726, 0, 0.0865], ["Sc", "4i", 0.499, 0, 0.2677], ["Sn", "2a", 0, 0, 0], ["As", "4i", 0.3335, 0, 0.6667], ["S", "2c", 0, 0, 0.5], ["S", "4i", 0.333, 0, 0.1693]], "relaxed_in": "r²SCAN", "starting_structure": "a calculated one from the Alexandria database"}, "ground_state": {"method": "r²SCAN", "program": "dft", "energy_above_hull_meV_per_atom": 63, "magnetic_order": "none"}, "notes_on_the_results": {"notes": ["By Löwdin's projections, Sn's valence shell holds 1.45 s and 3.38 p electrons, of which the p orbital along the axis of Vzz holds 1.05 electrons, and the two across it 1.17 each on average. These counts move charge from anions to cations, so they compare only between sites with like neighbours, and to about 0.03 electron. In our tests an imbalance of under 0.2 electron followed the gradient poorly. In a few test crystals an s electron was worth about +3.6 mm/s of shift, and a p electron −0.4."]}, "run_times": {"this_property": ["r²SCAN single point with electric field gradients, 2 runs (12 atoms): 16 s (450 k-points) and 33 s (972 k-points) on 16 vCPUs (AMD EPYC).", "r²SCAN single point (12 atoms, 450 k-points): 24 s on 16 vCPUs (AMD EPYC).", "Together these used 19 vCPU-minutes."]}}